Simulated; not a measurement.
{"formula": "CrAmO6", "space_group": "C2", "property": "refractive index and optical absorption", "method": {"name": "r²SCAN+rVV10 by independent particles, moved to HSE06's gap, without excitons, local fields, phonons or spin–orbit coupling", "program": "dft", "known_error": "We have no test on magnets, and in our tests on 54 other crystals with direct gaps over 1.2 eV, it missed the refractive index measured below the gap by 3% on average."}, "notes": ["In a magnet one shift for all transitions is crude, and those within an ion's own shell, which colour many such crystals, are missing. Local fields would lower the index and the absorption most for light polarised perpendicular to its layers. In our tests on four layered semiconductors, that index less the one within the layers was 0.2 to 0.6 too high, so a large birefringence may be half the real one, and a small one many times too small or of the wrong sign. With Am, spin–orbit coupling could lower the edge by anything from almost nothing to about 1.2 eV, and no value from this spectrum is corrected for that. If p, d or f levels of Am form a band edge, spin–orbit coupling mixes them, which can brighten a weak or forbidden transition, though not one that parity forbids, and can shrink the spread between polarisations. r²SCAN+rVV10 misplaces the f levels of Am, so the transitions from or to them are unreliable.", "Spin–orbit coupling, which is left out, splits a partly filled f shell, and may change the gap and this spectrum markedly.", "The onsets share the error of HSE06's gap. We have no test on such magnets, and in our tests on four magnetic dioxides of actinides HSE06 missed the measured gap by 0.3 eV on average.", "Coordinates of k are in the reciprocal axes of the conventional cell.", "The remaining notes are on the crystal's structure and ground state.", "Nearly all the compounds of Am from which the hull is built are copies of like elements' compounds, so a missing competing phase is likelier than usual.", "A partly filled 5f shell has several states in r²SCAN, and a calculation can end in one that is up to 0.1 eV per atom above the lowest, with another gap and another ranking of the magnetic orders. In our tests against measurement, r²SCAN bound trivalent americium too weakly, by about 0.8 eV for each Am atom, and tetravalent by 0.4. So it can make americium divalent where it really isn't.", "r²SCAN puts the filled 5f levels of americium too high and the empty ones too low, so the real gap may be much wider than r²SCAN's, as it was by 1.5 to 2 eV in our tests of three dioxides.", "r²SCAN+rVV10 can choose the wrong magnetic order, or give one to a crystal that really has none."], "caution": "The crystal's structure or ground state is in some doubt; see the notes after the results.", "values": {"refractive_index_at_long_wavelengths": 2.24, "electronic_permittivity": 5.04, "refractive_index_at_589_nm": 2.39, "refractive_index_at_589_nm_by_polarisation": {"at 39° from c": 2.03, "at 35° from a": 2.5, "along b": 2.6}, "birefringence_at_long_wavelengths": 0.432, "birefringence_at_589_nm": 0.569, "abbe_number": null, "onset_of_direct_absorption_at_1_per_μm_eV": 2.52, "onset_above_band_gap_eV": 0.01, "onset_of_direct_absorption_at_10_per_μm_eV": 3.23, "direct_absorption_at_589_nm_per_μm": 0, "efficiency_of_an_ideal_solar_cell_0.5_μm_thick_by_direct_absorption_percent": 11.7}, "structure": {"cell": {"a": 4.357, "b": 11.697, "c": 4.28, "beta": 94.61}, "sites": [["Cr", "2a", 0, 0, 0], ["Am", "2a", 0, 0.7391, 0], ["O", "4c", 0.2007, 0.9093, 0.2247], ["O", "4c", 0.2291, 0.0806, 0.8044], ["O", "4c", 0.261, 0.7407, 0.7164]], "relaxed_in": "r²SCAN+rVV10", "starting_structure": "a guess, made by putting other elements into another crystal's structure, with its cell estimated from like compounds, by learned potentials and a fit to DFT's volumes"}, "ground_state": {"method": "r²SCAN+rVV10", "program": "dft", "energy_above_hull_meV_per_atom": 93, "magnetic_order": "ferromagnetic"}, "notes_on_the_results": {"notes": ["Every transition is moved up by 1.22 eV, which makes the least direct gap 2.52 eV, as in HSE06. That is also its band gap.", "The transition across r²SCAN+rVV10's least direct gap, at a point near k = (0.45, 0, −0.53), is weak: its Kane energy 2|p|²/m is 0.07 eV, as a mean over polarisations. No transition at that point up to 3.0 eV higher has a mean Kane energy of 1 eV.", "Some polarisation reaches 1 per μm at 2.52 eV, and at 2.83 eV all of them do, a spread of 0.31 eV. The first polarisation lies along b and the last at 3° from c, 90° apart.", "Up to 10 eV, the mean ε₂, smoothed by 0.1 eV, has peaks of 1.2 at 3.3 eV, 5.1 at 5.0 eV, 5.2 at 7.0 eV and 4.1 at 8.8 eV.", "The mean index rises by 0.2260 from 656 to 486 nm, for an Abbe number of 6.1, which doesn't count, since the crystal absorbs at or near those wavelengths.", "Sunlight (AM1.5G) offers 6.0 mA/cm² above the band gap of 2.52 eV, of which a film 500 nm thick on a mirror, with no reflection at its front, absorbs 5.8. With only the radiative loss of a perfect absorber with that gap, a film's efficiency would be 11.7%.", "The remaining notes are on the crystal's structure and ground state.", "The ground state's moments on americium are the spins alone, without the orbital moments that spin–orbit coupling brings. The real moments on americium, and their order, may be quite different, or they may vanish."]}, "run_times": {"this_property": ["HSE06 single point with band energies (8 atoms, 75 k-points, bands at 7 k-points, spin-polarised): 2.2 min on 16 vCPUs (AMD EPYC).", "PBEsol+U single point, 2 runs (8 atoms, 24 k-points, spin-polarised): 7 to 10 s each on 4 vCPUs (Intel Xeon).", "PBEsol+U search for the lowest filling of the orbitals (8 atoms, 24 k-points, spin-polarised, light settings): 21 s on 4 vCPUs (Intel Xeon).", "HSE06 single point (8 atoms, 75 k-points, spin-polarised): 65 s on 16 vCPUs (AMD EPYC).", "r²SCAN+rVV10 single point with independent-particle optics, 2 runs (8 atoms, 480 k-points, spin-polarised): 46 s (1 k-point for the optics, 28 empty bands) and 2.9 min (42 empty bands, k·p interpolation between the k-points) on 16 vCPUs (AMD EPYC).", "Together these used 1.9 vCPU-hours."]}}